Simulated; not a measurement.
{"formula": "Na4Sc3VSe8", "space_group": "R-3m", "property": "relaxed structure and formation energy", "method": {"name": "r²SCAN", "program": "dft", "known_error": "On compounds other than oxides and halides in our tests, it missed measured formation enthalpies by 0.06 eV per atom and volumes by 1.6% on average. Its competing phases and elements may have used any of our builds. Put on one zero, their energies agreed within 0.13 meV per atom in nine of ten, but about one magnetic run in fifty ended in another state."}, "notes": ["A learned potential took the relaxation's first steps, and DFT finished it. No distortion of lower symmetry was looked for, except any that an order of spins or orbitals brings, so the crystal may be unstable against one.", "The hull is built from a list of measured and predicted phases of these elements, in the same method. Most of those were relaxed by a learned potential and then loosely by DFT, which in a few left the potential's cell as it was.", "In our tests the cohesive energies of 22 transition metals missed by 0.4 eV per atom on average, and a compound carries its elements' errors in proportion.", "A label such as Na1 counts that element's sites, in the structure's order.", "Our list of phases has no other structure of this formula, so none was compared.", "r²SCAN can choose the wrong magnetic order, or give one to a crystal that really has none."], "caution": "Some of these results are doubtful; see the notes after them.", "values": {"formation_energy_eV_per_atom": -1.659, "energy_above_hull_meV_per_atom": 11, "cohesive_energy_eV_per_atom": 4.24, "band_gap_eV": 0.61, "density_g_per_cm3": 4.2, "volume_Å3_per_atom": 22.48, "magnetic_order": "antiferromagnetic", "kind_of_order_is_decided_in_this_method": true, "net_moment_μB_per_formula_unit": 0.0, "dimensions_of_bonding": 3, "is_polar": false, "nearest_neighbours_Å": {"V–Se": 2.64, "Sc–Se": 2.71, "Na–Se": 2.95}, "neighbours": {"Na1": "6 Se at 3.02 Å [NaSe₆ octahedron, angles 83 to 97°]", "Na2": "6 Se at 2.95 Å [NaSe₆ octahedron, angles 80 to 100°]", "Sc": "6 Se (2 at 2.71 and 4 at 2.72 Å) [ScSe₆ octahedron, angles 85 to 95°]", "V": "6 Se at 2.64 Å [VSe₆ octahedron]", "Se1": "3 Sc at 2.71 Å and 3 Na at 2.95 Å", "Se2": "1 V at 2.64 Å, 2 Sc at 2.72 Å and 3 Na (2 at 2.95 and 1 at 3.02 Å)"}, "shortest_distances_of_other_pairs_Å": {"Na–Na": 3.88, "Sc–Sc": 3.88, "Sc–V": 3.88}, "lowest_mixture_of_other_formulas": [{"formula": "NaScSe2", "space_group": "R-3m", "share_of_atoms": 0.75, "formation_energy_eV_per_atom": -1.843, "structure_is_by_analogy": true}, {"formula": "NaVSe2", "space_group": "C2/m", "share_of_atoms": 0.25, "formation_energy_eV_per_atom": -1.151, "structure_is_by_analogy": true}], "energy_above_that_mixture_meV_per_atom": 11}, "structure": {"cell": {"a": 7.768, "c": 20.652}, "sites": [["Na", "3a", 0, 0, 0], ["Na", "9e", 0.5, 0, 0], ["Sc", "9d", 0.5, 0, 0.5], ["V", "3b", 0, 0, 0.5], ["Se", "6c", 0, 0, 0.2403], ["Se", "18h", 0.1622, 0.8378, 0.5719]], "relaxed_in": "r²SCAN", "before_relaxation": {"source": "a calculated one from the Alexandria database", "space_group": "R-3m", "cell": {"a": 7.782, "c": 20.91}, "sites": [["Na", "3a", 0, 0, 0], ["Na", "9e", 0.5, 0, 0], ["Sc", "9d", 0.5, 0, 0.5], ["V", "3b", 0, 0, 0.5], ["Se", "6c", 0, 0, 0.24], ["Se", "18h", 0.1617, 0.8383, 0.5714]]}}, "notes_on_the_results": {"notes": ["Through its 6 Se, Na1 shares edges with 6 Na and 6 Sc, and corners with 6 V. Through its 6 Se, Na2 shares edges with 6 Na, 4 Sc and 2 V, and corners with 6 Sc. Through its 6 Se, Sc shares edges with 6 Na, 4 Sc and 2 V, and corners with 6 Na. Through its 6 Se, V shares edges with 6 Na and 6 Sc, and corners with 6 Na.", "The formation energy is relative to bcc Na, hcp Sc (ferromagnetic in r²SCAN, unlike the real metal; the moments lower that metal by about 40 meV per Sc atom), bcc V and trigonal Se.", "Whether the band gap is direct is left open, since the calculated cell, of 32 atoms, is nearly 8 copies of a smaller one, whose bands it folds together.", "Without a U, the gap in r²SCAN of a compound with moments on an open d shell can be several times too narrow."]}, "run_times": {"relaxation_and_ground_state": ["The learned potential PET-OMat, first guess at the structure, which DFT may not use (16 atoms): 8 s on 4 vCPUs (AMD EPYC).", "r²SCAN single point, 3 runs (16 atoms, spin-polarised): from 38 s (3×3×3 k-mesh) to 59 s (98 k-points, light settings) on 4 vCPUs (Intel Xeon), summing to 2.4 min.", "r²SCAN single point, 3 runs (spin-polarised): from 24 s (16 atoms, 128 k-points, light settings) to 44 s (32 atoms, 49 k-points, light settings) on 16 vCPUs, summing to 1.7 min.", "r²SCAN relaxation (16 atoms, 5×5×5 k-mesh, spin-polarised, 6 steps): 2.2 min on 16 vCPUs (Intel Xeon).", "r²SCAN single point (16 atoms, 98 k-points, light settings): 17 s on 4 vCPUs (Intel Xeon).", "r²SCAN single point, 8 runs (spin-polarised): from 16 s (16 atoms, 50 k-points, light settings) to 74 s (32 atoms, 60 k-points) on 16 vCPUs, summing to 6.4 min.", "r²SCAN relaxation, 3 runs (spin-polarised): from 34 s (16 atoms, 48 k-points, 6 steps) to 77 s (32 atoms, 24 k-points, 4 steps) on 16 vCPUs (Intel Xeon), summing to 2.8 min.", "r²SCAN single point with band energies, 2 runs (32 atoms, 60 k-points, spin-polarised): 92 s (bands at 5 k-points) and 2.0 min (bands at 75 k-points) on 16 vCPUs (Intel Xeon).", "Together these used 4.6 vCPU-hours."]}}